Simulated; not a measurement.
{"formula": "TlCuMnSe2", "space_group": "I-4m2", "property": "relaxed structure and formation energy", "method": {"name": "r²SCAN", "program": "our DFT code", "known_error": "On compounds other than oxides and halides in our tests, it missed measured formation enthalpies by 0.06 eV per atom and volumes by 1.6% on average. Its competing phases and elements may have used any of our builds. Put on one zero, their energies agreed within 0.13 meV per atom in nine of ten, but about one magnetic run in fifty ended in another state."}, "notes": ["A learned potential took the relaxation's first steps, and DFT finished it. No distortion of lower symmetry was looked for, except any that an order of spins or orbitals brings, so the crystal may be unstable against one.", "The values with spin–orbit coupling rest on a further run, with no atom moved and the spins started along c. All the others leave it out. In our tests on six compounds, our DFT code and VASP differed by 0.01 eV per atom on average in the coupling's effect on the formation energy.", "The hull is built from a list of measured and predicted phases of these elements, in the same method. Most of those were relaxed by a learned potential and then loosely by DFT, which in a few left the potential's cell as it was.", "In our tests the cohesive energies of 22 transition metals missed by 0.4 eV per atom on average, and a compound carries its elements' errors in proportion.", "Without spin–orbit coupling, which lowers free atoms of Tl, Pb, Bi and Po, the cohesive energy is too high.", "Our list of phases has no other structure of this formula, so none was compared.", "The relaxed crystal is itself among the listed phases, one from the Materials Project.", "Its gap is called direct or indirect in the zone of the magnetic cell, which is twice as large as the crystal's primitive cell and folds its bands.", "With spin–orbit coupling a gap in r²SCAN is usually too narrow, so it needn't be nearer the real one than the gap without.", "r²SCAN can choose the wrong magnetic order, or give one to a crystal that really has none."], "caution": "Some of these results are doubtful; see the notes after them.", "values": {"formation_energy_eV_per_atom": -0.601, "energy_above_hull_meV_per_atom": 0, "cohesive_energy_eV_per_atom": 3.45, "band_gap_eV": 1.24, "gap_is_direct": false, "least_direct_gap_eV": 1.37, "density_g_per_cm3": 6.98, "volume_Å3_per_atom": 22.87, "magnetic_order": "antiferromagnetic", "kind_of_order_is_decided_in_this_method": true, "net_moment_μB_per_formula_unit": 0.0, "formation_energy_with_spin_orbit_eV_per_atom": -0.569, "band_gap_with_spin_orbit_eV": 1.02, "dimensions_of_bonding": 3, "is_polar": false, "nearest_neighbours_Å": {"Cu–Se": 2.52, "Mn–Se": 2.52, "Tl–Se": 3.49}, "neighbours": {"Tl": "8 Se at 3.49 Å [TlSe₈ cube]", "Cu": "4 Se at 2.52 Å and 4 Mn at 2.86 Å [CuSe₄ tetrahedron]", "Mn": "4 Se at 2.52 Å and 4 Cu at 2.86 Å [MnSe₄ tetrahedron]", "Se": "2 Cu at 2.52 Å, 2 Mn at 2.52 Å and 4 Tl at 3.49 Å"}, "lowest_mixture_of_other_formulas": [{"formula": "Tl2Mn3Se4", "space_group": "P2/c", "share_of_atoms": 0.6, "formation_energy_eV_per_atom": -0.798, "structure_is_by_analogy": true}, {"formula": "TlCu2Se2", "space_group": "I4/mmm", "share_of_atoms": 0.333, "formation_energy_eV_per_atom": -0.318, "structure_is_from": "the Materials Project"}, {"formula": "Cu", "share_of_atoms": 0.067}], "energy_above_that_mixture_meV_per_atom": -16}, "structure": {"cell": {"a": 4.048, "c": 13.956}, "sites": [["Tl", "2a", 0, 0, 0], ["Cu", "2c", 0, 0.5, 0.25], ["Mn", "2d", 0, 0.5, 0.75], ["Se", "4e", 0, 0, 0.357]], "relaxed_in": "r²SCAN", "before_relaxation": {"source": "a calculated one from the Materials Project", "space_group": "I-4m2", "cell": {"a": 4.025, "c": 14.317}, "sites": [["Tl", "2a", 0, 0, 0], ["Cu", "2c", 0, 0.5, 0.25], ["Mn", "2d", 0, 0.5, 0.75], ["Se", "4e", 0, 0, 0.3585]]}}, "notes_on_the_results": {"notes": ["Through its 8 Se, Tl shares faces with 4 Tl, edges with 4 Tl, 4 Cu and 4 Mn, and corners with 8 Cu and 8 Mn. Through its 4 Se, Cu shares edges with 4 Tl and 4 Mn, and corners with 8 Tl and 4 Cu (Cu–Se–Cu 107°). Through its 4 Se, Mn shares edges with 4 Tl and 4 Cu, and corners with 8 Tl and 4 Mn (Mn–Se–Mn 107°).", "The formation energy is relative to hcp Tl, fcc Cu, antiferromagnetic δ-Mn (lower in r²SCAN than its usual form) and trigonal Se.", "Without a U, the gap in r²SCAN of a compound with moments on an open d shell can be several times too narrow."]}, "run_times": {"relaxation_and_ground_state": ["Our DFT code, r²SCAN single point, 8 runs (spin-polarised): from 8 s (5 atoms, 72 k-points) to 21 s (10 atoms, 64 k-points, light settings) on 4 vCPUs (Intel Xeon), summing to 1.8 min.", "Our DFT code, r²SCAN relaxation, 3 runs (spin-polarised): from 20 s (5 atoms, 147 k-points, 6 steps) to 38 s (10 atoms, 36 k-points, 6 steps) on 4 vCPUs, summing to 81 s.", "Our DFT code, r²SCAN relaxation (10 atoms, 160 k-points, spin-polarised, 3 steps): 12 s on 16 vCPUs (AMD EPYC).", "Our DFT code, r²SCAN single point with band energies, 4 runs (10 atoms, spin-polarised): from 21 s (36 k-points, bands at 11 k-points) to 89 s (160 k-points, bands at 73 k-points) on 4 vCPUs (Intel Xeon Platinum 8488C), summing to 4.2 min.", "Our DFT code, r²SCAN+SOC single point with band energies (10 atoms, 36 k-points, bands at 11 k-points): 51 s on 4 vCPUs (Intel Xeon 6975P-C).", "Our DFT code, r²SCAN+SOC single point with band energies (10 atoms, 36 k-points, with a search for the band edges over many further k-points): 3 s on one H100 GPU.", "Together these used 36 vCPU-minutes and 3 s of an H100."]}}